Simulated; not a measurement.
{"formula": "K4ZrTe4", "space_group": "P4_2/nmc", "property": "effective masses", "method": {"name": "r²SCAN+rVV10 without spin–orbit coupling or phonons, as the bare bands' conductivity masses, averaged over each edge's carriers at 300 K", "program": "The DFT code and BoltzTraP2 26.3.1"}, "notes": ["A carrier's mass is the harmonic mean over directions.", "The distance to the next band is the least at one k-point, among the states within 0.1 eV of the edge.", "A density-of-states mass gives the effective density of states at 300 K, and can lie under the conductivity mass where a band isn't parabolic.", "Spin–orbit coupling on its heavy atoms can change the masses markedly.", "The remaining notes are on the crystal's structure and ground state.", "The gap in r²SCAN+rVV10 is typically 20 to 30% too narrow, by our tests."], "caution": "Some of these results are doubtful; see the notes after them.", "values": {"electron_mass_mₑ": 3.9, "electron_masses_by_direction_mₑ": {"in the ab plane": 3.5, "along c": 4.9}, "electron_density_of_states_mass_mₑ": 3.7, "effective_density_of_conduction_states_at_300_K_per_cm3": 1.8e+20, "conduction_bottom_at": "Γ", "distance_to_the_next_conduction_band_eV": 0.0, "hole_mass_mₑ": 2.4, "hole_masses_by_direction_mₑ": {"in the ab plane": 2.1, "along c": 3.6}, "hole_density_of_states_mass_mₑ": 2.2, "effective_density_of_valence_states_at_300_K_per_cm3": 8e+19, "valence_top_at": "Γ", "distance_to_the_next_valence_band_eV": 0.09}, "structure": {"origin_choice": 2, "cell": {"a": 9.932, "c": 7.55}, "sites": [["K", "8g", 0.25, 0.0253, 0.5837], ["Zr", "2a", 0.75, 0.25, 0.75], ["Te", "8g", 0.25, 0.5232, 0.0449]], "relaxed_in": "r²SCAN+rVV10", "starting_structure": "a calculated one from the Alexandria database"}, "ground_state": {"method": "r²SCAN+rVV10", "program": "dft", "energy_above_hull_meV_per_atom": 0, "magnetic_order": "none"}, "notes_on_the_results": {"on_the_method": {"known_error": "We have no test on bands as narrow as its electrons', whose masses depend strongly on the functional, and whose real carriers often hop as small polarons, while in our tests the holes' masses of nine semiconductors were 13% off HSE06's."}}, "run_times": {"this_property": ["r²SCAN+rVV10 single point with band energies, 5 runs (18 atoms, 3×3×3 k-mesh): from 8 s (bands at 15 k-points) to 49 s (bands at 320 k-points) on 16 vCPUs (AMD EPYC), summing to 2.3 min.", "BoltzTraP2, band interpolation and Boltzmann transport (18 atoms, 14 bands, 157 irreducible k-points): 5 s on 4 vCPUs (AMD EPYC).", "Together these used 38 vCPU-minutes."]}}